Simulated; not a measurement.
{"formula": "SmRh2", "space_group": "Fd-3m", "property": "relaxed structure and ground state", "method": {"name": "optB88-vdW", "program": "VASP 6.6.1", "in_general": "The crystal is relaxed with density functional theory in VASP, a plane-wave PAW code, using optB88-vdW, a nonlocal van der Waals functional, with spin. DFT starts from a learned potential's guess (PET-MAD or PET-OMat) where that lies near the starting structure, and from the starting structure too where the guess goes far. A few collinear magnetic orders are tried wherever a moment survives, and the relaxation keeps the starting symmetry unless such an order lowers it. All this is at 0 K, for perfectly ordered crystals, without zero-point energy, spin–orbit coupling or a Hubbard U. VASP gives the energies, forces and stresses, and our own optimiser moves the atoms and the cell, with the stress corrected for the finite cutoff.", "caveats": ["Holding 4f in the core can leave false steps in formation energy against La and Lu, which keep it in the valence. We haven't measured them in optB88-vdW. A frozen 4f shell overstates the lanthanides' contraction. In our r²SCAN tests against measured cells, insulators' volumes were typically 2% too large with Pr or Nd and 1 to 2% too small with Dy to Tm, against 0.5% too large with Y, La or Lu.", "Our PAW files hold the 4f electrons of Sm in the core, as those of a trivalent ion, so its 4f moments and levels are left out unless a method treats that shell by name."]}, "notes": ["Sm is calculated as trivalent, with its 4f electrons held in the core, so their moment and levels are left out.", "Holding 4f in the core can leave false steps in formation energy against La and Lu, which keep it in the valence. We haven't measured them in optB88-vdW. A frozen 4f shell overstates the lanthanides' contraction. In our r²SCAN tests against measured cells, insulators' volumes were typically 2% too large with Pr or Nd and 1 to 2% too small with Dy to Tm, against 0.5% too large with Y, La or Lu."], "structure": {"origin_choice": 2, "cell": {"a": 7.596}, "sites": [["Sm", "8a", 0.125, 0.125, 0.125], ["Rh", "16d", 0.5, 0.5, 0.5]], "relaxed_in": "optB88-vdW", "starting_structure": "a measured one from the Crystallography Open Database", "before_relaxation": {"space_group": "Fd-3m", "origin_choice": 2, "cell": {"a": 7.54}, "sites": [["Sm", "8a", 0.125, 0.125, 0.125], ["Rh", "16d", 0.5, 0.5, 0.5]]}}, "values": {"volume_Å3_per_atom": 18.26, "density_g_per_cm3": 10.8, "formation_energy_eV_per_atom": -0.734, "band_gap_eV": 0.0, "magnetic_order_without_4f_moments": "none"}, "measured": ["Measured at an unlisted temperature: a = 7.540 Å (Zeitschrift für Metallkunde 64, 197, 1973; COD 1538084). The relaxed volume is 2.2% larger."], "notes_on_the_results": {"notes": ["Relaxed SmRh₂: space group Fd-3m, 6 atoms in the primitive cell, 18.26 Å³ per atom, 10.80 g/cm³", "Neighbours: Sm has 12 Rh at 3.15 Å and 4 Sm at 3.29 Å. Rh has 6 Rh at 2.69 Å and 6 Sm at 3.15 Å [icosahedron].", "Formation energy: −0.734 eV per atom, from rhombohedral Sm (space group R-3m) and fcc Rh (space group Fm-3m).", "Magnetism: no moments. No lower state came from starting with parallel spins. Sm's 4f moment is left out, since its 4f electrons are held in the core.", "Band gap (optB88-vdW): none, so it is a metal. The density of states at the Fermi level, averaged over about 0.1 eV, is 0.49 per eV per atom."]}, "run_times": {"this_calculation": ["The learned potential PET-OMat, first guess at the structure, which DFT may not use (6 atoms): 7 s on 4 vCPUs (AMD EPYC).", "VASP, optB88-vdW single point, 4 runs (6 atoms): from 19 s (4×4×4 k-mesh, spin-polarised, light settings) to 66 s (6×6×6 k-mesh, spin-polarised, light settings) on 16 vCPUs, summing to 2.4 min.", "The learned potential PET-OMat, finite-difference Hessian to precondition DFT's relaxation (6 atoms): 9 s on 4 vCPUs (AMD EPYC).", "VASP, optB88-vdW relaxation (6 atoms, 6×6×6 k-mesh, 2 steps): 57 s on 16 vCPUs (AMD EPYC).", "VASP, optB88-vdW single point with band energies (6 atoms, 432 k-points, bands at 45 k-points): 59 s on 16 vCPUs (AMD EPYC).", "Together these used 71 vCPU-minutes."]}}